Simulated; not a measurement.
{"formula": "Zr2VPdN", "space_group": "P4/mmm", "property": "Bader charges", "method": {"name": "r²SCAN, with Bader's analysis of the density", "program": "our DFT code", "known_error": "In our tests on over 100 crystals, our DFT code's and VASP's mean charges of an element differed by 0.01 e in the median, and by about 0.3 e at most, in perchlorates, where our DFT code's match a calculation with all the electrons."}, "notes": ["A Bader charge is not an oxidation state: in a salt it's usually smaller, and in an alloy it also counts how the atoms share the space.", "Our own script averages the atoms' charges, and gives any maximum of the density on a bond between two like atoms of a non-metal or metalloid to those atoms.", "Electrons between the atoms, as in an electride, count as an atom's unless the density has a maximum there.", "The remaining notes are on the crystal's structure and ground state.", "r²SCAN can give a metal moments that are too large, or that the real one lacks, and can choose the wrong order."], "values": {"mean_charges_e": {"Zr": 1.61, "V": 0.81, "Pd": -2.01, "N": -2.01}, "mean_basin_volumes_Å3": {"Zr": 14.0, "V": 12.8, "Pd": 26.4, "N": 11.3}}, "structure": {"cell": {"a": 4.466, "c": 3.938}, "sites": [["Zr", "2e", 0, 0.5, 0.5], ["V", "1a", 0, 0, 0], ["Pd", "1c", 0.5, 0.5, 0], ["N", "1b", 0, 0, 0.5]], "relaxed_in": "r²SCAN", "starting_structure": "a calculated one from the Alexandria database"}, "ground_state": {"method": "r²SCAN", "program": "our DFT code", "energy_above_hull_meV_per_atom": 37, "magnetic_order": "antiferromagnetic"}, "run_times": {"this_property": ["Our DFT code, r²SCAN single point with Bader charges (10 atoms, 640 k-points, spin-polarised): 24 s on 16 vCPUs (Intel Xeon)."]}}